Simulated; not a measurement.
{"formula": "SrPt4B", "space_group": "P6/mmm", "property": "Bader charges", "method": {"name": "r²SCAN, with Bader's analysis of the density", "program": "our DFT code", "known_error": "In our tests on over 100 crystals, our DFT code's and VASP's mean charges of an element differed by 0.01 e in the median, and by about 0.3 e at most, in perchlorates, where our DFT code's match a calculation with all the electrons."}, "notes": ["A Bader charge is not an oxidation state: in a salt it's usually smaller, and in an alloy it also counts how the atoms share the space.", "Our own script averages the atoms' charges, and gives any maximum of the density on a bond between two like atoms of a non-metal or metalloid to those atoms.", "Electrons between the atoms, as in an electride, count as an atom's unless the density has a maximum there.", "The values leave out spin–orbit coupling."], "structure": {"cell": {"a": 5.544, "c": 7.534}, "sites": [["Sr", "1a", 0, 0, 0], ["Sr", "1b", 0, 0, 0.5], ["Pt", "2c", "1/3", "2/3", 0], ["Pt", "6i", 0.5, 0, 0.3018], ["B", "2d", "1/3", "2/3", 0.5]], "relaxed_in": "r²SCAN", "starting_structure": "a calculated one, made by putting other elements into a structure from the Materials Project or the Crystallography Open Database and relaxing it with the learned potential PET-OMat"}, "values": {"mean_charges_e": {"Sr": 1.45, "Pt": -0.45, "B": 0.34}, "mean_basin_volumes_Å3": {"Sr": 16.7, "Pt": 19.3, "B": 6.3}}, "ground_state": {"method": "r²SCAN", "program": "our DFT code", "energy_above_hull_meV_per_atom": 0, "magnetic_order": "none"}, "run_times": {"this_property": ["Our DFT code, r²SCAN single point with Bader charges (12 atoms, 567 k-points): 36 s on 4 vCPUs (AMD EPYC)."]}}